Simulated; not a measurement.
{"what": "The passage of one C atom through monolayer h-BN with a single B vacancy.", "series": ["Non-metal atoms through monolayer h-BN with a single B vacancy (the atom changes)", "C atoms through openings in monolayer h-BN (the opening changes)"], "method": "Plane-wave PAW DFT in VASP 6.6.1, with Gaussian smearing of 0.01 eV, and a correction of the energy for the cell's dipole. Structures, and every value that names no other method, are from r²SCAN+rVV10 on Γ alone, at its own lattice constant. Structures, paths and vibrations are on quicker settings (450 eV, coarser grids and softer datasets), and the values under energies are single points at 500 eV. At each minimum and top the next lower total moment was tried too. So was the next higher, if the free guest and the empty sheet have that much, if moments were opposed, or if the gap for turning a spin was under 1.2 eV. Where a low-lying state had two or more unpaired electrons on separate atoms, one start with those opposed was tried as well. The values of HSE06+D3(BJ), rev-vdW-DF2, RPBE+D3(0) are single points at those structures, from r²SCAN+rVV10's lowest spin state and any of another total within 0.4 eV, and not their own minima or saddles. D3 is added by the library dftd3, with no three-body term. The periodic cell is neutral, with one guest, and the sheet free-standing, with no substrate or field. Spin is collinear, with no spin–orbit coupling. Energies are static, with no zero-point or thermal terms, except where they say so.", "search": "The learned potential PET-MAD-S 1.6 proposed the structures: it dropped the atom on up to ten spots of each face (or of one, where they're alike) and put it at 16 random places in the sheet, all within 2.3 Å of the defect's middle. The minima and tops given here were then relaxed in r²SCAN+rVV10, with every atom free and the cell fixed, by our own optimiser. A hop's images were roughly relaxed across it, each with a spring to its proposed place, and its saddle was then converged with no spring. A saddle's order was tested only in the guest's own vibrations. The atom was also dropped into the widest channel in r²SCAN+rVV10 itself, and straight over the potential's best landing if that lay within the sheet and no other drop had reached it. The path is the lowest over all those hops, which may be joined through copies by symmetry. Hops that looked far lower than the highest weren't climbed. No path was tried on which the atom stays behind in place of one of the sheet's, or carries one away, so a lower route may exist.", "lab_check": "This kind missed its only measured barrier: r²SCAN+rVV10 gives 4.2 eV for H through flat graphene, four times the 1.0 eV that one lab infers for it (Sun et al., arXiv:1912.09220), perhaps of another process. H's binding to graphene is within 3% of a value inferred from its lifetime on graphite, and Si's bond in graphene's vacancy within 4% of its imaged length. Six of seven observed sites or moments are right. The exception is H on h-BN, which is seen on B in a thin film, and here rests unbonded. Nothing is checked for the chalcogenides, or for a barrier at a defect.", "known_errors": "The search can miss a lower path or minimum. Two random cases that were searched again, harder and from another seed, gave the same within 1 meV, which is too few to say how often. The cell's size is still untested for atoms. The other functionals are at the main one's lattice constant, so part of their spread is strain. In graphene and h-BN, RPBE gains about 0.8 eV for each Å by which the sheet's bonds lengthen in all, which can be most of a low barrier, and rev-vdW-DF2 a third of that. ", "definitions": "A minimum counts if the guest has pulled none of the sheet's atoms from its place and lies within 3.1 Å of the defect's axis, or else only where no other was found. A landing is the lowest such one that an atom dropped from that side relaxed into, which can lie within the sheet, or any lower one on the paths at over 0.5 Å from the middle on that side, if the way from there has the same top. A barrier is the path's top over that landing, so it leaves out the energy to get away again afterwards. The binding energy is the free atom's and the empty sheet's, less that of the deepest minimum that counts, which needn't lie on the path. A height is over the sheet's middle plane, as that lies about the atom. ", "empty_sheet": {"cell": "N36B35", "lattice_constant_A": 2.498, "faces_are_alike": true, "widest_straight_channel_radius_to_the_nuclei_A": 1.55, "buckling_A": 0.58, "cell_moment_muB": {"r²SCAN+rVV10": 1.0, "HSE06+D3(BJ)": 1.0, "rev-vdW-DF2": 1.0, "RPBE+D3(0)": 1.0}, "largest_opposed_moments_in_the_atoms'_spheres_muB": {"r²SCAN+rVV10": [0.61, -0.55], "HSE06+D3(BJ)": [0.62, -0.57], "rev-vdW-DF2": [0.52, -0.38], "RPBE+D3(0)": [0.53, -0.42]}, "gap_between_the_cells_levels_at_Γ_eV": {"r²SCAN+rVV10": 1.27, "HSE06+D3(BJ)": 2.17}, "about": "It was relaxed from the lowest form that an earlier search, in our DFT code, had found from starts near the plain cut. One whose atoms have hopped to other sites could be lower.", "largest_move_as_the_opening_relaxed_A": 0.33}, "free_atom_moment_muB": {"r²SCAN+rVV10": 2.0, "HSE06+D3(BJ)": 2.0, "rev-vdW-DF2": 2.0, "RPBE+D3(0)": 2.0}, "outcome": "In r²SCAN+rVV10 the top lies 13.2 eV under the free atom, so the barrier and any rate are only those of moving between two bound sites, and not of getting free. In r²SCAN+rVV10 the opening holds the atom 12.2 eV more tightly than the perfect sheet's face does, so getting away costs more than passing.", "energies": {"binding_energy_eV": {"r²SCAN+rVV10": 13.26, "HSE06+D3(BJ)": 13.79, "rev-vdW-DF2": 13.59, "RPBE+D3(0)": 13.05}, "top_over_the_free_atom_eV": {"r²SCAN+rVV10": -13.22, "HSE06+D3(BJ)": -13.77, "rev-vdW-DF2": -13.57, "RPBE+D3(0)": -13.02}, "deepest_minimum_over_an_adatom_on_the_perfect_sheet_eV": {"r²SCAN+rVV10": -12.2, "HSE06+D3(BJ)": -12.79, "rev-vdW-DF2": -12.44, "RPBE+D3(0)": -12.02}, "top_over_an_adatom_on_the_perfect_sheet_eV": {"r²SCAN+rVV10": -12.16, "HSE06+D3(BJ)": -12.77, "rev-vdW-DF2": -12.42, "RPBE+D3(0)": -11.99}}, "the_guest's_vibrations_per_cm": {"about": "Harmonic, and negative where imaginary. The sheet is held still, so the top's lowest, which is taken as the one along the path, can be real. Those under about 100, or 200 for H, are within the noise.", "at_the_landing_from_above": [409, 1105, 1106], "at_the_top": [-260, 1143, 1146]}, "what_zero_point_energy_would_add_to_the_barrier_eV": -0.02, "landing_from_above": {"height_A": 0.22, "nearest_neighbours_A": {"N": [1.42, 1.42, 1.42]}, "moment_in_the_guest's_paw_sphere_muB": 0.4, "guest_bader_charge_e": 1.24, "largest_move_of_a_sheet_atom_A": 0.4, "cell_moment_muB": {"r²SCAN+rVV10": 1.0, "HSE06+D3(BJ)": 1.0, "rev-vdW-DF2": 1.0, "RPBE+D3(0)": 1.0}, "gap_between_the_cells_levels_at_Γ_eV": {"r²SCAN+rVV10": 1.78, "HSE06+D3(BJ)": 2.3}}, "top_of_the_path": {"height_A": 0.0, "nearest_neighbours_A": {"N": [1.41, 1.41, 1.41]}, "moment_in_the_guest's_paw_sphere_muB": 0.4, "guest_bader_charge_e": 1.29, "largest_move_of_a_sheet_atom_A": 0.35, "cell_moment_muB": {"r²SCAN+rVV10": 1.0, "HSE06+D3(BJ)": 1.0, "rev-vdW-DF2": 1.0, "RPBE+D3(0)": 1.0}, "gap_between_the_cells_levels_at_Γ_eV": {"r²SCAN+rVV10": 1.57, "HSE06+D3(BJ)": 1.99}, "energy_of_deforming_the_sheet_alone_eV": 0.8}, "path": {"about": "From above to below, in r²SCAN+rVV10 on the quicker settings. Energies count from the landing from above, and the images' include the smearing's entropy. Images are only roughly relaxed, on springs, and can lie a few per cent over a saddle. Of two humps in a hop that mirror each other only one was climbed.", "steps": [{"minimum_eV": 0.0, "height_A": 0.22, "nearest_neighbours_A": {"N": [1.42, 1.42, 1.42]}}, {"hop": "climbed", "top_eV": 0.04, "images_height_A": [0.22, 0.11, 0.0, -0.11, -0.22], "images_eV": [0.0, 0.02, 0.04, 0.02, 0.0], "images_cell_moment_muB": [1.0, 1.0, 1.0, 1.0, 1.0]}, {"minimum_eV": 0.0, "height_A": -0.22, "nearest_neighbours_A": {"N": [1.42, 1.42, 1.42]}}], "crosses_this_far_from_the_axis_A": 0.0}, "structures": {"about": "Cartesian positions in Å, from r²SCAN+rVV10, of the guest and then of 24 of the sheet's atoms about its way.", "cell": [[14.99, 0.0, 0.0], [-7.495, 12.982, 0.0], [0.0, 0.0, 14.0]], "empty": ["N 1.34 -0.77 -0.01", "B -1.26 2.15 0.11", "N 0.02 1.58 0.28", "N -1.25 3.61 0.11", "B 1.22 -2.18 0.00", "N 2.49 -2.88 0.02", "B 2.49 0.03 -0.01", "N 3.75 -0.72 -0.02", "B 1.28 2.18 0.11", "N 2.52 1.46 0.01", "B 0.00 4.33 0.10", "N 1.26 3.63 0.10", "B 3.74 -2.16 0.00", "B 3.76 2.18 -0.01", "N -3.75 -0.73 -0.11", "B -3.75 -2.17 -0.10", "N -2.51 -2.90 -0.10", "B -2.50 0.01 -0.12", "N -1.36 -0.81 -0.30", "B -3.75 2.16 0.00", "N -2.50 1.44 -0.01", "B 0.00 -4.34 0.01", "B -1.25 -2.20 -0.12", "N -0.01 -2.91 -0.02"], "landing_from_above": ["C 0.00 0.00 0.26", "N 1.22 -0.70 0.06", "B -1.24 2.15 0.03", "N 0.00 1.40 0.06", "N -1.24 3.59 -0.01", "B 1.24 -2.15 0.03", "N 2.49 -2.87 -0.01", "B 2.48 0.00 0.03", "N 3.73 -0.72 -0.01", "B 1.24 2.15 0.03", "N 2.50 1.44 0.05", "B 0.00 4.32 -0.02", "N 1.24 3.59 -0.01", "B 3.74 -2.16 -0.03", "B 3.75 2.16 0.03", "N -3.73 -0.72 -0.01", "B -3.74 -2.16 -0.02", "N -2.49 -2.87 0.00", "B -2.48 0.00 0.03", "N -1.22 -0.70 0.06", "B -3.75 2.16 0.03", "N -2.50 1.44 0.05", "B 0.00 -4.32 0.03", "B -1.24 -2.15 0.03", "N 0.00 -2.88 0.05"], "top_of_the_path": ["C 0.00 0.00 0.00", "N 1.22 -0.70 0.00", "B -1.24 2.15 0.00", "N 0.00 1.41 0.00", "N -1.24 3.59 0.00", "B 1.24 -2.15 0.00", "N 2.49 -2.87 0.00", "B 2.48 0.00 0.00", "N 3.73 -0.72 0.00", "B 1.24 2.15 0.00", "N 2.50 1.44 0.00", "B 0.00 4.32 0.00", "N 1.24 3.59 0.00", "B 3.74 -2.16 0.00", "B 3.75 2.16 0.00", "N -3.73 -0.72 0.00", "B -3.74 -2.16 0.00", "N -2.49 -2.87 0.00", "B -2.48 0.00 0.00", "N -1.22 -0.70 0.00", "B -3.75 2.16 0.00", "N -2.50 1.44 0.00", "B 0.00 -4.32 0.00", "B -1.24 -2.15 0.00", "N 0.00 -2.88 0.00"]}, "run_times": ["r²SCAN+rVV10 relaxations of the perfect sheet's unit in VASP, at eight lattice constants (2 atoms): 412 s on 8 vCPUs (AMD EPYC).", "r²SCAN+rVV10 relaxation in VASP, with any trials of other spin states, 5 runs (71 to 72 atoms): 1,258 to 6,985 s each on 16 vCPUs (AMD EPYC, Intel Xeon).", "a search for resting places and paths, by the learned potential PET-MAD-S 1.6 (72 atoms): 132 s on 8 vCPUs (Intel Xeon).", "r²SCAN+rVV10 relaxation of one image across its path, in VASP, 3 runs (72 atoms): 517 to 1,119 s each on 16 vCPUs (AMD EPYC).", "r²SCAN+rVV10 search for a saddle in VASP, with the guest's vibrations and any trials of other spin states there (72 atoms): 2,360 s on 16 vCPUs (AMD EPYC).", "single points in VASP, with any trials of other spin states, by r²SCAN+rVV10, rev-vdW-DF2, RPBE+D3(0), 3 runs (71 to 72 atoms): 1,329 to 1,707 s each on 16 vCPUs (AMD EPYC, Intel Xeon).", "single points in VASP, with any trials of other spin states, by r²SCAN+rVV10, HSE06+D3(BJ), 3 runs (71 to 72 atoms): 582 to 922 s each on 32 vCPUs (AMD EPYC, Intel Xeon).", "single points in VASP, with any trials of other spin states, by r²SCAN+rVV10 (71 atoms): 9,787 s on 16 vCPUs (AMD EPYC).", "the guest's vibrations by finite differences, in r²SCAN+rVV10, in VASP (72 atoms): 1,747 s on 16 vCPUs (AMD EPYC).", "single points in VASP, with any trials of other spin states, by r²SCAN+rVV10, rev-vdW-DF2, RPBE+D3(0) (1 atoms): 445 s on 8 vCPUs (AMD EPYC).", "single points in VASP, with any trials of other spin states, by r²SCAN+rVV10, HSE06+D3(BJ) (1 atoms): 322 s on 8 vCPUs (AMD EPYC).", "single points in VASP, with any trials of other spin states, by r²SCAN+rVV10 (1 atoms): 150 s on 8 vCPUs (AMD EPYC)."]}